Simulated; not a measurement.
{"formula": "NpAm(PO4)2", "space_group": "P-1", "property": "band gap", "method": {"name": "HSE06, without phonons or spin–orbit coupling", "program": "our DFT code", "known_error": "We have no test on such magnets, and in our tests on four magnetic dioxides of actinides HSE06 missed the measured gap by 0.3 eV on average."}, "notes": ["With americium this gap may depend on the code: in our one test, of its diiodide, VASP's was 0.4 eV narrower than our DFT code's.", "HSE06 with spin–orbit coupling isn't set up here for magnets.", "Spin–orbit coupling, which is left out, splits a partly filled f shell, and may change this gap markedly.", "Coordinates of k are in the reciprocal axes of the conventional cell.", "The remaining notes are on the crystal's structure and ground state.", "Rough estimates, from structures that learned potentials relaxed, put some other structures of this formula higher, and DFT didn't calculate them.", "Nearly all the compounds of Am from which the hull is built are copies of like elements' compounds, so a missing competing phase is likelier than usual.", "A partly filled 5f shell has several states in r²SCAN, and a calculation can end in one that is up to 0.1 eV per atom above the lowest, with another gap and another ranking of the magnetic orders. In our tests against measurement, r²SCAN bound trivalent americium too weakly, by about 0.8 eV for each Am atom, and tetravalent by 0.4. So it can make americium divalent where it really isn't.", "The ground state's moments on neptunium and americium are the spins alone, without the orbital moments that spin–orbit coupling brings. The real moments on neptunium and americium, and their order, may be quite different, or they may vanish.", "r²SCAN can give a metal moments that are too large, or that the real one lacks, and can choose the wrong order."], "caution": "The crystal's structure or ground state is in some doubt; see the notes after the results.", "values": {"band_gap_eV": 1.15, "gap_type": "direct", "valence_top_at": "zone-boundary point k = (0.5, 0, 0.5)", "conduction_bottom_at": "zone-boundary point k = (0.5, 0, 0.5)", "least_direct_gap_eV": 1.15, "band_gap_with_spin_orbit_eV": null}, "structure": {"cell": {"a": 6.437, "b": 6.76, "c": 7.011, "alpha": 89.82, "beta": 89.8, "gamma": 76.46}, "sites": [["Np", "2i", 0.1021, 0.2197, 0.3355], ["Am", "2i", 0.4051, 0.2811, 0.8391], ["P", "2i", 0.1123, 0.6952, 0.1664], ["P", "2i", 0.3865, 0.8035, 0.6616], ["O", "2i", -0.0011, 0.3811, 0.6615], ["O", "2i", 0.0581, 0.2519, 0.9909], ["O", "2i", 0.1936, 0.9732, 0.6006], ["O", "2i", 0.2089, 0.8763, 0.2132], ["O", "2i", 0.2834, 0.6288, 0.7176], ["O", "2i", 0.306, 0.525, 0.1099], ["O", "2i", 0.4414, 0.2575, 0.4937], ["O", "2i", 0.502, 0.8831, 0.8285]], "relaxed_in": "r²SCAN", "starting_structure": "a guess, made by putting other elements into another crystal's structure, with its cell estimated from like compounds, by learned potentials and a fit to DFT's volumes"}, "ground_state": {"method": "r²SCAN", "program": "our DFT code", "energy_above_hull_meV_per_atom": 0, "band_gap_eV": 0.0, "band_gap_with_spin_orbit_eV": 0.0, "magnetic_order": "ferromagnetic", "kind_of_order_is_decided_in_this_method": false}, "notes_on_the_results": {"notes": ["Both edges belong to the majority spin.", "The conduction bands are as low at the zone-boundary point k = (0.5, 0, 0), to within 0.01 eV.", "The structure was relaxed as a metal's, since r²SCAN leaves it no gap.", "The remaining notes are on the crystal's structure and ground state.", "The magnetic order is undecided, since the lowest states are too close to rank with confidence.", "The ground state's Fermi level lies about 0.1 eV below a gap of about 1.7 eV, with 2 holes between them for every 24 atoms. r²SCAN puts the filled 5f levels of neptunium and americium too high and the empty ones too low, which can close a gap, and then makes its magnetic order unreliable. Such salts are usually insulators, so the real crystal may well have a gap."]}, "run_times": {"this_property": ["Our DFT code, HSE06 single point with band energies, 2 runs (24 atoms, 60 k-points, bands at 9 k-points, spin-polarised): 11 to 14 min each on 32 vCPUs.", "Our DFT code, PBEsol+U single point, 2 runs (24 atoms, 8 k-points, spin-polarised): 28 s to 3.0 min each on 4 vCPUs (Intel Xeon).", "Our DFT code, PBEsol+U search for the lowest filling of the orbitals (24 atoms, 8 k-points, spin-polarised, light settings): 3.3 min on 4 vCPUs (Intel Xeon).", "Together these used 14 vCPU-hours."]}}